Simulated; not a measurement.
{"formula": "C20H10BF2N3S4", "space_group": "P-1", "property": "point defect", "of": {"defect": "N vacancy", "site": ["N", "2i", 0.2621, 0.8568, 0.2806]}, "method": {"name": "HSE06 supercell at one k-point, with the atoms held where r²SCAN+rVV10 left them after a search in PBEsol, and corrected for its size", "program": "VASP 6.6.1, with our DFT code for the band gap and the permittivities, and pydefect 0.10.1 for the correction", "known_error": "Seven anion vacancies' levels were 0.5 eV from measured ones on average."}, "notes": ["Charges from +3 to −1 were calculated, in a supercell of 160 atoms whose images lie 12.6 Å apart. There, at one mean-value k-point, away from Γ, VASP relaxed 19 defect structures with PBEsol, and then, with r²SCAN+rVV10, the best at each charge that the defect held. A relaxation stops, often at its first step in the second functional, once it is predicted to gain under 4 meV more in the first or 8 meV in the second, and that gain is counted. One that runs out of steps may have up to 50 meV left. The size correction (after Kumagai and Oba) uses a static permittivity of 3.0 to 4.6 by axis. Of three sites it is on the one that is lowest at a charge of +1, by 0.10 and 1.35 eV in PBEsol. Its other charges were started only there, and on another site its levels may differ.", "Only the nearest neighbours are listed, so longer bonds may be left out."], "caution": "Some of these results are doubtful; see the notes after them.", "values": {"host_band_gap_eV": 2.39, "stable_charges": [0, -1], "transition_levels": [{"charges": "0/-1", "above_valence_band_eV": 1.02, "below_conduction_band_eV": 1.37}]}, "structure": {"cell": {"a": 7.409, "b": 11.928, "c": 11.904, "alpha": 64.96, "beta": 84.01, "gamma": 77.34}, "sites": [["C", "2i", 0.049, 0.4396, 0.2525], ["C", "2i", 0.0779, 0.3853, 0.1658], ["C", "2i", 0.1231, 0.293, 0.0117], ["C", "2i", 0.2055, 0.4762, 0.2662], ["C", "2i", 0.2123, 0.9823, 0.7259], ["C", "2i", 0.2243, 0.1115, 0.6675], ["C", "2i", 0.2325, 0.5267, 0.3531], ["C", "2i", 0.2409, 0.3395, 0.5668], ["C", "2i", 0.2458, 0.4682, 0.4829], ["C", "2i", 0.2586, 0.9805, 0.2328], ["C", "2i", 0.2553, 0.3805, 0.1131], ["C", "2i", 0.2627, 0.931, 0.8476], ["C", "2i", 0.2793, 0.6564, 0.4268], ["C", "2i", 0.2842, 0.0379, 0.3081], ["C", "2i", 0.2887, 0.7834, 0.4037], ["C", "2i", 0.2813, 0.328, 0.0245], ["C", "2i", 0.2809, 0.1565, 0.7462], ["C", "2i", 0.2877, 0.2857, 0.69], ["C", "2i", 0.3149, 0.9636, 0.4339], ["C", "2i", 0.3161, 0.835, 0.4837], ["H", "2i", 0.0777, 0.5492, 0.6955], ["H", "2i", 0.0991, 0.2519, 0.9507], ["H", "2i", 0.1664, 0.9295, 0.6833], ["H", "2i", 0.2341, 0.0318, 0.1343], ["H", "2i", 0.2686, 0.8353, 0.9155], ["H", "2i", 0.2817, 0.1383, 0.2683], ["H", "2i", 0.3286, 0.3388, 0.7342], ["H", "2i", 0.3384, 0.0067, 0.4935], ["H", "2i", 0.34, 0.7749, 0.5811], ["H", "2i", 0.4074, 0.3165, 0.9728], ["B", "2i", 0.2491, 0.7742, 0.205], ["N", "2i", 0.2558, 0.6471, 0.3195], ["N", "2i", 0.2621, 0.8568, 0.2806], ["N", "2i", 0.2751, 0.5518, 0.5272], ["S", "2i", 0.0567, 0.6759, 0.8946], ["S", "2i", 0.1838, 0.2305, 0.5207], ["S", "2i", 0.324, 0.0375, 0.8917], ["S", "2i", 0.3892, 0.4442, 0.1715], ["F", "2i", 0.0902, 0.8173, 0.1383], ["F", "2i", 0.403, 0.7764, 0.1278]], "relaxed_in": "r²SCAN+rVV10", "starting_structure": "a measured one from the Crystallography Open Database"}, "ground_state": {"method": "r²SCAN+rVV10", "program": "our DFT code", "energy_above_hull_meV_per_atom": 246, "magnetic_order": "none"}, "notes_on_the_results": {"notes": ["VASP then ran HSE06 on three of the defect's structures and on the perfect cell, with the atoms held. Those are the states that were stable in r²SCAN or might become so, and the hybrid hasn't tested any other charge. The valence-band top is the perfect cell's highest level, moved by r²SCAN's step from its k-point to the true top, and the gap of 2.4 eV is HSE06's by our DFT code.", "As the Fermi level rises through the gap, the defect's charge goes from 0 to −1. (0/−1) lies 1.02 eV above the valence-band top and 1.37 eV below the conduction-band bottom. No positive state was found to be stable in the gap (though the crossing (+1/0) lies only 0.27 eV inside the valence band).", "Counting from the valence-band top, the study from r²SCAN+rVV10's energies, in the same gap, has (0/−1) at 1.10 eV.", "At a charge of 0, with one unpaired electron and 52% of the atoms' spin on four C, one H atom nearby moves 2.3 Å, into the empty site, and then has 1 C at 1.11 Å, while one other H atom moves 1.5 Å towards the site, and two C have formed a bond of 1.49 Å. At a charge of −1, one H atom nearby moves 2.3 Å, into the empty site, and then has 1 C at 1.10 Å, while one other H atom moves 1.5 Å towards the site, and two C have formed a bond of 1.49 Å.", "At a charge of +1, HSE06 leaves a force of 0.8 eV/Å, net of any in the perfect cell, on an atom of a localised state that misses being stable by 0.27 eV, so that state might gain up to some tenths of an eV by relaxing.", "The remaining notes are on the crystal's structure and ground state.", "In our tests on crystals of molecules, so narrow a gap in r²SCAN+rVV10 was typically 25 to 40% narrower than HSE06's, which may itself be too narrow."]}, "run_times": {"this_property": ["Our DFT code, r²SCAN single point, 2 runs (80 atoms): 18 s (45 k-points) and 25 s (12 k-points) on 16 vCPUs.", "Our DFT code, r²SCAN single point with band energies, 3 runs (80 atoms): from 16 s (24 k-points, bands at 4 k-points) to 48 s (12 k-points, bands at 45 k-points) on 16 vCPUs, summing to 1.7 min.", "Our DFT code, HSE06 single point with band energies (80 atoms, 8 k-points, bands at 2 k-points): 6.6 min on 32 vCPUs (Intel Xeon).", "Our DFT code, r²SCAN DFPT Γ-point phonons, permittivity and Born charges with their ground state (80 atoms, 24 k-points, further k-points of its own for the field's response): 16 min on 16 vCPUs (Intel Xeon).", "pydefect, finite-size charge corrections, 22 runs: 2 to 5 s each on 4 vCPUs, summing to 59 s.", "Its runs, timed or not, include those on the perfect crystal, and the semilocal search for the defect's structures."]}}